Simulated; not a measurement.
{"conductor": "RuAl (CsCl type)", "boundary": "Σ5 (310)[001] symmetric tilt boundary", "disorientation_deg": 36.9, "guest": "W in place of Al", "series": ["The resistance that guests add to the Σ5 (310)[001] symmetric tilt boundary of RuAl (CsCl type)", "The resistance that W adds to conductors' grain boundaries"], "method": "Landauer transmission at zero bias between two semi-infinite perfect crystals, from plane-wave PAW DFT in our DFT code, in r²SCAN, PBEsol and LAK (the meta-GGA of Lebeda, Aschebrock and Kümmel), all on one structure. The junction's potential comes from a slab of 102 atoms, with about 15 Å or more of each crystal, k-points that span 38 Å or more, a Gaussian smearing of 0.1 eV and no search for lower electronic states. Each crystal's potential comes from a bulk run of its own. The plane waves fade out smoothly around 450 eV in r²SCAN, 360 eV in PBEsol and 570 eV in LAK. The conductance per area, G, is averaged over the electrons' energies at 300 K, with the atoms at rest, and is summed over 541 inequivalent k-points in r²SCAN, which the program refined. With G₁ and G₂ the perfect crystals' ballistic conductances, the specific resistance is 1/G − (1/G₁ + 1/G₂)/2, a formula that takes the arriving electrons' directions to be randomised. 1 fΩ m² is 10⁻¹⁵ Ω m². Those sizes and methods are of the cell with 3.55 guests per nm². The clean boundary has the same cutoffs, in its own repeat.", "structure_found_by": "The clean boundary is flat, ordered and at 0 K. 759 trials on interatomic potentials, ranked by the learned potential PET-MAD, proposed its forms, at the crystal's own composition. r²SCAN relaxed the best in a periodic bicrystal, whose boundaries are about 13 Å apart, and this is the lowest that ended soundly, or the simplest that ties with it. It was then set between two perfect crystals at r²SCAN's lattice, which were held at the offset of that bicrystal's grains, and r²SCAN relaxed the 18 Å between them again, in a slab with about 7 Å or more of each. At 1.18 guests per nm², a learned potential proposed the guest's sites, r²SCAN relaxed 6 of them, and the lowest sound one was taken. Each denser cell starts from that site in a smaller repeat, with no new search, so it needn't be the lowest form at its coverage, and whether it would form wasn't calculated. Every cell was relaxed as a bicrystal with guests at one of its two boundaries, whose grains could part and slide, and then between perfect crystals as the clean one was. The guests are an ordered array, and not a random one. The dilute guest had no moment over 0.1 μB, so no cell has spin.", "tests": "On 15 ordered grain boundaries in 11 conductors, 25 Å of each crystal in the slab changed the resistance by at most 0.5%. Relaxing a region about 10 Å thicker around each of those boundaries changed its resistance by at most 2%. As a second code, SIESTA with TBtrans repeated 200 of our smaller ordered boundaries in PBEsol, on the same structures and by the same formula. Of those, 95 had a guest, and 183 were drawn at random. It gave no result on 2 more. Our DFT code's whole resistance differed from SIESTA's by a median 1.3%, and by at most 20%. In seven null tests, in which the guest was the host's own atom in a shaken supercell, the resistance came within 1.5% of the clean boundary's, and our margin for a real change is twice that. Without the refined run, what the guests add in the main method moved by a median 0.2% of the clean boundary's resistance, and by at most 3%, in 51 cells of 19 cases. A null test at copper's coherent twin was then 3.6% off, so without that run the margin is 7% at a boundary that reflects under a tenth.", "lab_check": "We found no usable measurement of what a known amount of an impurity adds to a boundary's resistance. On elemental metals' clean boundaries this method missed its lab check, as in earlier studies, since real polycrystals resisted up to several times as much.", "the_dilute_site": {"about": "In r²SCAN, PBEsol and RPBE, on r²SCAN's structures, scaled to each method's lattice, at a fixed length and at 0 K. A negative energy favours the boundary over the guest's lowest such site in the bulk. In 20 tests, twice the area moved such an energy by about 0.04 eV on average (3 to 6% of the mean size), and by 0.2 eV at most. The lab check above isn't of these energies.", "sort": "in place of Al", "distance_from_the_boundary's_plane_A": 3.31, "segregation_energy_eV": {"r²SCAN": 0.47, "PBEsol": 0.41, "RPBE": 0.4}}, "by_coverage": [{"guests_per_nm2": 1.18, "guests'_spacing_along_their_rows_and_between_those_A": [8.9, 9.5], "doubts": ["Some of these results are doubtful; see the notes after them."], "results": {"r²SCAN": {"specific_resistance_fOhm_m2": 2.43, "conductance_per_fOhm_m2": 0.3133, "perfect_crystal's_ballistic_conductance_per_fOhm_m2": 1.31, "percent_of_channels_reflected": 76.0, "program's_estimate_of_the_k_sum's_error_in_the_conductance_percent": 0.6}, "PBEsol": {"specific_resistance_fOhm_m2": 2.29, "conductance_per_fOhm_m2": 0.3277, "perfect_crystal's_ballistic_conductance_per_fOhm_m2": 1.31, "percent_of_channels_reflected": 75.0, "program's_estimate_of_the_k_sum's_error_in_the_conductance_percent": 0.7}, "LAK": {"specific_resistance_fOhm_m2": 2.6, "conductance_per_fOhm_m2": 0.297, "perfect_crystal's_ballistic_conductance_per_fOhm_m2": 1.3, "percent_of_channels_reflected": 77.2, "program's_estimate_of_the_k_sum's_error_in_the_conductance_percent": 0.8}}, "clean_boundary's_specific_resistance_fOhm_m2": {"r²SCAN": 2.39, "PBEsol": 2.24, "LAK": 2.57}, "added_resistance_fOhm_m2": {"r²SCAN": 0.03, "PBEsol": 0.04, "LAK": 0.03}, "added_as_percent_of_the_clean": {"r²SCAN": 1, "PBEsol": 2, "LAK": 1}, "agreement": "The change is within our margin of 3% in every method.", "in_r²SCAN": {"guest's_neighbours_within_1.25_times_its_shortest_bonds_A": {"Ru": [2.54, 2.54, 2.56, 2.56, 2.59, 2.59, 2.77, 2.77], "Al": [2.86, 2.95, 2.98, 3.0, 3.0, 3.05]}, "widening_over_the_clean_boundary_A": 0.04, "grains'_slide_from_the_start_A": 0.01, "largest_change_in_a_distance_under_3.5_A_from_the_start_A": 0.02, "guest's_Bader_charge_e": 0.88}, "notes_on_the_results": {"doubts": ["In r²SCAN and PBEsol and LAK this cell or the clean one lacks the second, refined self-consistent run, so their difference is less sure.", "In the transmission's longer slab r²SCAN leaves a force of 0.11 eV/Å on a relaxed atom."]}}, {"guests_per_nm2": 3.55, "guests'_spacing_along_their_rows_and_between_those_A": [3.0, 9.4], "doubts": ["Some of these results are doubtful; see the notes after them."], "results": {"r²SCAN": {"specific_resistance_fOhm_m2": 2.57, "conductance_per_fOhm_m2": 0.2996, "perfect_crystal's_ballistic_conductance_per_fOhm_m2": 1.3, "percent_of_channels_reflected": 77.0, "program's_estimate_of_the_k_sum's_error_in_the_conductance_percent": 0.8}, "PBEsol": {"specific_resistance_fOhm_m2": 2.46, "conductance_per_fOhm_m2": 0.3103, "perfect_crystal's_ballistic_conductance_per_fOhm_m2": 1.31, "percent_of_channels_reflected": 76.4, "program's_estimate_of_the_k_sum's_error_in_the_conductance_percent": 0.8}, "LAK": {"specific_resistance_fOhm_m2": 2.73, "conductance_per_fOhm_m2": 0.2861, "perfect_crystal's_ballistic_conductance_per_fOhm_m2": 1.3, "percent_of_channels_reflected": 78.0, "program's_estimate_of_the_k_sum's_error_in_the_conductance_percent": 0.8}}, "clean_boundary's_specific_resistance_fOhm_m2": {"r²SCAN": 2.39, "PBEsol": 2.24, "LAK": 2.57}, "added_resistance_fOhm_m2": {"r²SCAN": 0.18, "PBEsol": 0.22, "LAK": 0.16}, "added_as_percent_of_the_clean": {"r²SCAN": 7, "PBEsol": 10, "LAK": 6}, "agreement": "All 3 methods with a value have it raise the resistance, by 6% to 10%.", "in_r²SCAN": {"guest's_neighbours_within_1.25_times_its_shortest_bonds_A": {"Ru": [2.56, 2.56, 2.57, 2.57, 2.6, 2.6, 2.72, 2.72], "Al": [2.88, 3.01, 3.02, 3.06], "W": [2.98, 2.98]}, "widening_over_the_clean_boundary_A": 0.12, "grains'_slide_from_the_start_A": 0.07, "largest_change_in_a_distance_under_3.5_A_from_the_start_A": 0.12, "guest's_Bader_charge_e": 0.9}, "notes_on_the_results": {"doubts": ["In r²SCAN and PBEsol and LAK this cell or the clean one lacks the second, refined self-consistent run, so their difference is less sure.", "In the transmission's longer slab r²SCAN leaves a force of 0.11 eV/Å on a relaxed atom."]}}], "the_boundary": {"about": "In r²SCAN, for the clean boundary in the periodic bicrystal. A bond joins unlike atoms within 3.23 Å. An atom is disturbed if its neighbours lie, as a root mean square, over a tenth of the shortest bond from their places in either grain.", "lattice_constants_A": [2.983, 2.983, 2.983], "energy_J_m2": 1.424, "excess_volume_A3_per_A2": 0.25, "repeat's_area_A2": 28.1, "the_boundary's_plane_is": "no mirror or glide plane", "disturbed_atoms_per_nm2": 42.6, "net_bonds_missing_per_nm2": 21.3, "shortest_distances_A": {"bicrystal": {"Al–Al": 2.65, "Al–Ru": 2.41, "Ru–Ru": 2.57}, "bulk": {"Al–Al": 2.98, "Al–Ru": 2.58, "Ru–Ru": 2.98}}}, "structure_at_3.55_guests_per_nm2": {"guest's_place_among_the_atoms_between_counted_from_0": 12, "repeat_in_the_plane_A": [[2.983, 0.0, 0.0], [0.0, 9.4332, 0.0]], "lower_crystal": {"fills_the_heights_below_A": 3.118, "vectors_A": [[2.983, 0.0, 0.0], [0.0, 9.4332, 0.0], [0.0, -2.83, 0.9433]], "atoms_A": [["Ru", -1.49, 6.672, 4.533], ["Al", 0.001, 5.729, 6.42]]}, "atoms_between_A": [["Al", 0.001, 4.778, 3.6], ["Ru", 1.493, 0.077, 3.567], ["Al", 0.001, 1.955, 4.546], ["Ru", 1.493, 6.679, 4.535], ["Al", 0.001, 8.576, 5.423], ["Ru", 1.493, 3.835, 5.511], ["Al", 0.001, 5.731, 6.364], ["Ru", 1.493, 0.97, 6.437], ["Al", 0.001, 2.808, 7.364], ["Ru", 1.493, 7.61, 7.393], ["Ru", 1.493, 4.771, 8.29], ["Al", 0.001, 0.115, 8.324], ["W", 0.001, 6.624, 9.239], ["Ru", 1.493, 1.967, 9.359], ["Al", 0.001, 3.876, 10.091], ["Ru", 1.493, 8.507, 10.241], ["Al", 0.001, 0.884, 11.09], ["Ru", 1.493, 5.67, 11.307], ["Al", 0.001, 7.697, 12.062], ["Ru", 0.001, 2.954, 12.331], ["Ru", 1.492, 0.828, 13.229], ["Al", 0.001, 5.402, 13.45], ["Ru", 1.492, 3.577, 14.326], ["Al", 0.001, 8.506, 14.565], ["Ru", 1.492, 6.532, 15.166], ["Al", 0.001, 1.752, 15.268], ["Al", 0.001, 4.681, 16.244], ["Ru", 1.492, 9.391, 16.283], ["Ru", 1.492, 2.783, 17.135], ["Al", 0.001, 7.465, 17.148], ["Ru", 1.492, 5.622, 18.108], ["Al", 0.001, 0.927, 18.149], ["Al", 0.001, 3.729, 19.033], ["Ru", 1.492, 8.443, 19.042], ["Al", 0.001, 6.56, 19.999], ["Ru", 1.492, 1.855, 20.009], ["Al", 0.001, 9.389, 20.932], ["Ru", 1.492, 4.67, 20.939]], "upper_crystal": {"fills_the_heights_above_A": 21.41, "vectors_A": [[-2.983, 0.0, 0.0], [0.0, -9.4332, 0.0], [0.0, 2.83, 0.9433]], "atoms_A": [["Ru", 1.492, 2.792, 17.165], ["Al", 0.001, 3.735, 19.052]]}}, "notes_on_the_results": {"doubts": ["In r²SCAN the guest hardly binds to this boundary, if at all, so it wouldn't gather there. Its site lies 3.3 Å from the plane, inside a grain."]}, "run_times": ["r²SCAN relaxation between two leads, in our DFT code (66 atoms): 15 s on one H200.", "r²SCAN relaxation of a bicrystal and its third vector, in our DFT code (156 atoms): 185 s on 32 vCPUs (AMD EPYC 9755).", "r²SCAN relaxation of a bicrystal and its third vector, in our DFT code (156 atoms): 15 s on one H200.", "r²SCAN relaxation between two leads, in our DFT code, 2 runs (66 to 198 atoms): 156 to 204 s each on 32 vCPUs (AMD EPYC, AMD EPYC 9755).", "r²SCAN transmission in our DFT code, 3 runs (102 to 306 atoms): 42 to 295 s each on one H100.", "PBEsol transmission in our DFT code, 2 runs (102 to 306 atoms): 74 to 266 s each on one H100.", "LAK transmission in our DFT code, 2 runs (102 to 306 atoms): 83 to 316 s each on one H100.", "PBEsol transmission in our DFT code (102 atoms): 696 s on 32 vCPUs (Intel Xeon).", "LAK transmission in our DFT code (102 atoms): 1,128 s on 32 vCPUs (Intel Xeon).", "r²SCAN relaxation of a bicrystal and its third vector, in our DFT code, 2 runs (52 atoms): 48 to 87 s each on 16 vCPUs (AMD EPYC, Intel Xeon 6975P-C)."]}